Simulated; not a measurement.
{"fragment": "COOH", "formula": "CHO2", "covered_by": "O*, 15 in the cell, or 13.5 a nm²", "face": "Mo(321)", "about": "Part of a network of reactions for the thermal atomic layer deposition of Mo on itself. The slab was cut from the crystal at rev-vdW-DF2's lattice (a = 3.149 Å), and is 8.2 Å thick, with its lowest 45% of atoms held. It has narrow (110) terraces, between close-packed steps. In rev-vdW-DF2's tests of this slab with Cl, CO and an adatom, a finer k-mesh than the energies' moved an energy of adsorption by up to 0.02 eV (0.9%), a wider cell (where the site was the same) by 0.010 eV (0.5%), and more held layers by 0.007 eV (0.4%), where the percentages are of those energies' mean size.", "method": "Plane-wave PAW DFT in our DFT code. rev-vdW-DF2 made the structures and vibrations, from starts that learned potentials proposed, and r²SCAN+rVV10, optB88-vdW and RPBE are single points on those structures. optB88-vdW is close kin to rev-vdW-DF2, so their agreement shows little. RPBE has no dispersion, so it binds large fragments too weakly, to the slab and to each other. A star marks what is adsorbed. Energies are electronic, with no zero-point energy unless they say so. PET-MAD ran with D3 dispersion. The slab is Mo66, with its lowest 30 atoms held, in a cell of 1.11 nm² by 25 Å, with a dipole correction. Its k-mesh is 2×2 shifted for structures and 3×3 for energies, which are extrapolated from a Gaussian smearing of 0.2 eV. Each energy had a search for lower electronic states. rev-vdW-DF2's also tested for a magnet, and the other methods have spin only where it found one. In a bond or a structure the slab's atoms are marked (s) and the layer's (l), and z is from the slab's highest atom under the layer alone. Atoms count as bonded within 1.22 times the sum of their covalent radii plus 0.1 Å, and hollows of different stacking aren't told apart. Wavenumbers are with the slab held still, so by the reduced mass the stretch of a bond to one of its atoms is too low, by up to about half where that atom is much the lighter. The layer is held still too, so the stretch of a heavy atom's bond to one of its light atoms can be several times too low. The layer's copies are spectators, and whatever the equation names is added to them. Every structure has that same count, which stay whole on the slab but are arranged anew, and its energy is taken against the layer alone, as its own search arranged it, which needn't be the lowest way. What is added can squeeze the spectators into the rest of a small cell, which can cost more than on a wide face at this coverage. Only a metal atom that is added, bare or in a complex, may bond to spectators, and not if one of its ligands is their like. Any other bond to one counts as another species, and so as another step. Whether such a layer would form, or last at a process's temperature, isn't tested here.", "the_layer_alone_in_rev-vdW-DF2": {"copies_by_their_bonds": {"O to 3 Mo": 7, "O to 4 Mo": 5, "O to 2 Mo": 3}}, "known_errors": ["Against 9 binding energies of H, O and small molecules on Ru, Rh and Ir, derived from measurements, the mean absolute error was 0.33 eV (29% of the mean size) in rev-vdW-DF2, 0.49 (43%) in r²SCAN+rVV10, 0.33 (29%) in optB88-vdW and 0.29 (25%) in RPBE. In rev-vdW-DF2, all of them were too strong. RPBE's error is mostly that of NH₃ and two alkanes, which it binds too weakly or not at all. In rev-vdW-DF2, 7 differences between them of over 0.2 eV (0.61 on average) were 25% off, and 100% had the right sign. So rev-vdW-DF2 missed our pass mark (0.2 eV and 25%, with differences under 50% off and 85% right in sign). Trends between faces are barely tested. No measured case had a halogen, a precursor or a large ligand, or was on Mo or a compound.", "That check is of clean faces. Among spectators only two values were checked, water's binding among O on Ru and CO's barrier to burning among O on Rh (with 0.44 of a layer, against the measured 0.5), and the mean absolute error was 0.18 eV (20% of the mean size) in rev-vdW-DF2, 0.33 (37%) in r²SCAN+rVV10, 0.18 (21%) in optB88-vdW and 0.27 (30%) in RPBE. These are too few for a pass.", "A lower arrangement may exist. A fragment that is no step's reactant has seldom had such a start.", "Of 161 random states and tops on covered faces, a search twice as long from another seed found one lower by over 0.1 eV for 29 (18%), by 1.12 eV at most, and only a higher one for 25. It found one for 1 of the 2 that had none.", "In 14 random cases with no spin in the narrower cells, VASP's r²SCAN+rVV10 gave the saddles' heights over their two ends within 0.008 eV of this program's on average (1.0% of their mean size), and 0.04 eV at worst."], "search": "The learned potential PET-MAD relaxed 68 starts, and then 32 changes to the lowest. Some were set aside, as it bonded to a spectator (12 starts); it broke up (9 starts). Another learned potential relaxed the lowest again. DFT relaxed 4 of the proposed structures.", "reaction": "2 H2O(g) + CH4(g) → COOH* + 3.5 H2(g)", "in_rev-vdW-DF2": {"bonded": "O to 1 Mo; C to 2 Mo", "bonded_on_the_clean_face": "O to 2 Mo; C to 2 Mo", "bonds_to_the_slab_Å": {"O1–Mo(s)": [2.09], "C2–Mo(s)": [2.25, 2.64]}, "own_bonds_Å": {"O1–C2": 1.26, "C2–O3": 1.3, "O3–H4": 1.0}, "bader_charge_e": -0.3, "bader_charges_e": {"O1": -1.1, "C2": 1.26, "O3": -1.08, "H4": 0.62}, "work_function_eV": {"the_layer_alone": 6.08, "with_it": 6.12}, "wavenumbers_cm-1": "55 175 182 292 343 481 712 854 1198 1344 1499 3149", "to_the_nearest_spectators_Å": ["H4–O(l) 1.71", "O1–O(l) 2.75", "O1–O(l) 2.77"], "structure_Å": "O1 0.00 0.00 1.83; C2 -0.90 0.88 1.79; O3 -1.15 1.53 2.89; H4 -1.89 2.17 2.66; Mo(s) 0.02 -0.64 -0.16; Mo(s) -2.06 1.32 -0.09; O(l) -2.82 2.52 1.27; O(l) -1.44 -1.88 0.44; O(l) 1.41 0.95 -0.36"}, "run_times": ["a search for a fragment's layers with the learned potential PET-MAD (92 atoms): 1,956 s on 16 vCPUs (AMD EPYC).", "anneals by molecular dynamics, and relaxations with a learned potential, and not DFT (81 atoms): 141 s on one shared H100.", "relaxations with a learned potential, and not DFT, 2 runs (81 to 85 atoms): 2 to 4 s each on one shared H100.", "rev-vdW-DF2 relaxation of a slab in our DFT code, 9 runs (81 to 85 atoms): 76 to 210 s each on 16 vCPUs (AMD EPYC, Intel Xeon).", "rev-vdW-DF2 single point on a slab in our DFT code, with a search for lower electronic states, 5 runs (81 to 85 atoms): 31 to 1,334 s each on 16 vCPUs (AMD EPYC, Intel Xeon).", "a search for a fragment's poses with the learned potential PET-MAD (70 atoms): 281 s on 16 vCPUs (AMD EPYC).", "a search for a fragment's poses among spectators with the learned potential PET-MAD (85 atoms): 399 s on 16 vCPUs (Intel Xeon).", "r²SCAN+rVV10 single point on a slab in our DFT code, with a search for lower electronic states, 3 runs (81 to 85 atoms): 166 to 282 s each on 16 vCPUs (AMD EPYC, Intel Xeon).", "optB88-vdW single point on a slab in our DFT code, with a search for lower electronic states, 3 runs (81 to 85 atoms): 76 to 108 s each on 16 vCPUs (AMD EPYC, Intel Xeon).", "RPBE single point on a slab in our DFT code, with a search for lower electronic states, 3 runs (81 to 85 atoms): 39 to 61 s each on 16 vCPUs (AMD EPYC, Intel Xeon).", "rev-vdW-DF2 force constants of an adsorbate by finite differences in our DFT code (85 atoms): 330 s on 16 vCPUs (AMD EPYC)."]}